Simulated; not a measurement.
{"material": "amorphous SiO₂/largely crystalline HfO₂ with an oxide layer of 50% Ag and 50% Lu, at 10.9×10¹⁴ cations/cm²", "family": "thinner and thicker dipole layers between amorphous silica and largely crystalline hafnia", "design": {"dopant": "Lu", "codopant": "Ag", "share": 50, "cations": 12}, "added_cations_1e14_per_cm2": {"Ag": 5.44, "Lu": 5.44}, "method": "Learned potentials made this structure. NEP89 quenched the two films, and PET-MAD relaxed them, and then, with every mass set to 25 u, melted the middle of the stack at 5000 K, held it at 3200 K for 4.5 ps, cooled it to 1400 K in 9 ps and then to 100 K, and relaxed it. r²SCAN at 500 eV (PAW, Γ point, dipole correction) then relaxed it for up to 12 steps, towards 0.12 eV/Å. Atoms tagged 0 stayed where the potentials put them, and those tagged 2 moved as one body. The undoped stacks' and crystalline oxides' values were calculated beforehand in the DFT code, with the same PAW files. A threshold shift is the vacuum step of a blank, which is the same stack with a layer of HfO₂, less this stack's. The blank's layer has as many cations as this one. What HSE06 adds to the blank is taken from a blank with eight. No cell was tested for whether bonds still join the silica to the hafnia.", "check_against_measurements": "At this dose the method failed its check. With La, Al and Y, mean shifts from the blank were 0.37 V off, where predicting no shift gives 0.29, though the three came out in the measured order. From the stack with no layer, which wasn't the check's zero, they were 0.20 V off. The measured values were interpolated or scaled from other doses, and the other elements and quantities are unchecked at this one. No measured shift was compared for Ag. No measured shift was compared for Lu.", "limits": "There is no silicon channel, gate metal or fixed charge, and the layer was put at the interface by hand. The potentials have no explicit long-range electrostatics. PET-MAD's energies favour large dipoles more than r²SCAN's do, so it probably exaggerates differences between layers. The slab's free faces can set its gap. The melt's height is fixed by an assumed volume for each oxide, which the added thickness mostly repeats.", "note": "This is one small glass. Its step scatters from glass to glass by 0.6 to 1.2 V, depending on the layer, so only the mean of many is a prediction. A state's shares are as the DFT code divides it among the atoms, and another division would give other shares.", "zero_of_the_shifts": "The blank only adds HfO₂ to HfO₂, which should shift nothing, yet its vacuum step lies 0.41 ± 0.05 V from that of the stack with no layer, for an unknown cause. So the zero of these shifts is unsure by about that much, and those from the blank were mostly more negative than the measured ones.", "threshold_shift_of_all_cells_V": {"mean": -1.001, "standard_error": 0.092, "cells": 122, "mean_from_the_stack_with_no_layer": -0.573}, "r2SCAN": {"vacuum_step_hafnia_less_silica_eV": -1.289, "slab_gap_eV": 2.779, "highest_filled_state_shares": {"Si": 0.02, "O": 0.38, "Hf": 0.0, "Lu": 0.0, "Ag": 0.6}, "lowest_empty_state_shares": {"Si": 0.04, "O": 0.49, "Hf": 0.06, "Lu": 0.05, "Ag": 0.36}, "threshold_shift_V": -0.435, "largest_force_left_eV_per_angstrom": 0.094, "dopants": {"Ag": {"effective_coordination_number": 2.44, "oxygen_bond_angstrom": 2.215, "share_of_its_oxygens_on_Si": 0.75, "share_of_its_oxygens_on_Hf": 0.25}, "Lu": {"effective_coordination_number": 5.66, "oxygen_bond_angstrom": 2.218, "share_of_its_oxygens_on_Si": 0.29, "share_of_its_oxygens_on_Hf": 0.79}}, "Si_O_Si_bridges": 41, "oxygens_on_one_Si": 14, "O_O_bonds": 0}, "structure_from_the_learned_potentials": {"cell_angstrom": [10.5, 10.5, 30.0], "elements": "Si Si O O Si O O Si O Si Si Si O O O O Si Si O O O O Si O O O O O Si O Si O O O O O Si O Si O Si O O O O O O O O O Si O Si Si Si Si O Si O O O O O Si Si O O O O O O Si O O O O O O Hf O O O O O Hf O O Hf O Hf O O Hf O O O Hf Hf O Hf Hf O O Hf O O O O Hf Hf O Hf Hf Hf O O O O Hf O O O O O O O Hf O Hf Hf O O Hf O O O O Hf Hf Hf O Hf O O Lu O O Ag O Ag O Lu O Lu Lu O O Ag Ag Lu O O O Lu O O Ag Ag", "tags": "100111101110010111010010101001011010100111000111111010001110000100111010112212212112222221111121121222211212222121211112221111112122212121211122111111111111111111111111", "positions_angstrom": [[6.222, 5.278, 16.758], [10.06, 7.42, 6.356], [2.42, 7.739, 7.494], [3.576, 8.141, 9.815], [8.151, 7.405, 15.901], [0.751, 3.423, 9.606], [9.114, 4.752, 10.331], [6.4, 3.985, 6.902], [5.524, 10.024, 10.603], [0.019, 5.412, 15.615], [8.674, 1.265, 12.14], [7.18, 6.887, 6.05], [9.618, 8.591, 7.408], [3.908, 0.37, 12.543], [2.889, 2.609, 8.419], [2.114, 0.978, 10.695], [9.866, 3.254, 10.383], [7.818, 3.976, 9.608], [6.654, 5.325, 5.96], [9.976, 7.909, 11.787], [2.307, 5.9, 5.699], [6.117, 7.909, 5.319], [5.208, 4.737, 11.109], [0.992, 3.598, 6.893], [4.135, 4.113, 10.065], [8.722, 7.001, 5.49], [0.643, 9.502, 9.955], [6.251, 1.048, 8.466], [8.091, 9.01, 7.773], [4.875, 4.535, 12.654], [3.432, 8.661, 8.345], [1.214, 6.143, 16.434], [8.364, 7.784, 17.454], [0.709, 1.144, 8.34], [6.62, 4.05, 10.655], [4.889, 4.062, 7.472], [0.181, 9.311, 11.54], [2.571, 5.163, 8.173], [4.986, 8.916, 5.944], [1.812, 1.646, 13.43], [1.598, 0.174, 9.35], [9.395, 6.548, 15.278], [0.806, 8.001, 5.452], [0.138, 6.085, 7.117], [6.625, 2.439, 6.321], [9.594, 10.455, 11.96], [7.463, 1.085, 11.035], [6.831, 6.415, 15.758], [8.054, 8.941, 15.3], [8.703, 2.593, 9.436], [3.913, 7.233, 11.083], [2.778, 10.134, 8.337], [2.297, 0.599, 12.309], [1.266, 2.675, 8.228], [3.678, 4.028, 8.539], [6.469, 0.862, 6.842], [5.254, 6.34, 10.793], [5.029, 9.761, 12.147], [8.116, 1.457, 13.628], [7.447, 4.266, 8.102], [7.717, 10.283, 6.785], [4.834, 8.659, 7.55], [3.55, 8.438, 5.258], [6.775, 0.229, 9.828], [1.484, 5.181, 6.947], [7.299, 7.582, 7.535], [9.928, 4.124, 16.434], [7.794, 9.56, 9.274], [9.719, 2.522, 11.806], [5.354, 0.035, 5.917], [4.346, 8.279, 12.257], [2.321, 7.546, 5.88], [10.419, 7.9, 20.788], [7.825, 4.19, 21.125], [3.695, 4.327, 24.691], [6.14, 7.821, 24.739], [8.069, 9.788, 19.076], [6.46, 6.07, 22.927], [7.577, 0.822, 23.207], [5.308, 2.429, 18.701], [3.739, 6.066, 22.731], [7.852, 0.846, 21.068], [2.622, 7.711, 21.041], [8.994, 9.569, 22.73], [7.577, 4.321, 23.213], [8.948, 7.822, 24.688], [3.694, 0.822, 24.682], [2.328, 7.819, 23.209], [6.135, 0.817, 24.732], [8.938, 2.658, 17.317], [5.504, 9.662, 18.937], [7.939, 2.57, 19.163], [9.345, 9.606, 20.636], [5.102, 4.388, 20.55], [8.941, 0.824, 24.683], [10.436, 0.833, 20.677], [4.098, 9.537, 20.516], [10.242, 6.069, 24.316], [7.918, 7.884, 21.042], [2.328, 4.321, 23.213], [4.993, 9.567, 24.31], [6.459, 2.572, 22.925], [1.214, 9.57, 22.929], [6.753, 4.311, 19.381], [2.638, 0.943, 16.952], [6.139, 4.316, 24.742], [7.272, 4.109, 17.22], [8.987, 2.575, 22.731], [4.99, 6.068, 24.318], [2.325, 0.821, 23.211], [3.738, 2.577, 22.732], [9.344, 6.124, 20.674], [7.58, 7.819, 23.212], [3.977, 2.52, 20.581], [1.209, 6.069, 22.922], [5.131, 1.529, 15.575], [10.402, 4.24, 20.959], [7.943, 5.908, 19.312], [1.262, 4.283, 19.467], [8.946, 4.327, 24.688], [3.741, 9.567, 22.726], [1.208, 2.57, 22.921], [2.679, 0.887, 20.969], [2.848, 5.873, 18.826], [2.569, 4.341, 21.064], [0.132, 9.566, 18.663], [4.005, 2.369, 16.99], [5.124, 7.651, 20.51], [10.24, 9.569, 24.318], [3.917, 6.099, 20.648], [0.89, 7.817, 24.738], [0.884, 0.821, 24.74], [4.99, 2.57, 24.317], [2.773, 9.489, 19.073], [0.888, 4.317, 24.739], [10.466, 2.752, 18.818], [3.697, 7.82, 24.681], [3.133, 5.692, 16.781], [10.239, 2.57, 24.315], [9.304, 2.506, 20.709], [10.145, 1.321, 16.41], [6.627, 0.787, 19.304], [6.464, 9.568, 22.919], [8.987, 6.072, 22.73], [1.348, 7.832, 19.231], [7.613, 0.984, 17.081], [2.63, 6.367, 11.397], [0.465, 6.326, 10.502], [0.602, 4.536, 14.371], [3.324, 9.379, 16.434], [2.551, 3.653, 16.323], [6.835, 7.833, 19.13], [5.715, 5.919, 18.194], [9.11, 9.873, 17.169], [1.522, 0.78, 18.996], [6.215, 9.758, 13.226], [4.869, 4.54, 16.239], [1.79, 5.437, 12.98], [4.41, 6.353, 14.007], [6.855, 0.411, 14.905], [2.724, 2.766, 18.983], [1.515, 9.66, 12.435], [3.793, 7.306, 15.977], [1.078, 2.52, 15.193], [0.238, 5.953, 19.132], [5.192, 0.872, 20.776], [4.776, 2.793, 13.851], [8.004, 8.452, 12.626]]}, "structure_after_r2SCAN": {"cell_angstrom": [10.5, 10.5, 30.0], "elements": "Si Si O O Si O O Si O Si Si Si O O O O Si Si O O O O Si O O O O O Si O Si O O O O O Si O Si O Si O O O O O O O O O Si O Si Si Si Si O Si O O O O O Si Si O O O O O O Si O O O O O O Hf O O O O O Hf O O Hf O Hf O O Hf O O O Hf Hf O Hf Hf O O Hf O O O O Hf Hf O Hf Hf Hf O O O O Hf O O O O O O O Hf O Hf Hf O O Hf O O O O Hf Hf Hf O Hf O O Lu O O Ag O Ag O Lu O Lu Lu O O Ag Ag Lu O O O Lu O O Ag Ag", "tags": "100111101110010111010010101001011010100111000111111010001110000100111010112212212112222221111121121222211212222121211112221111112122212121211122111111111111111111111111", "positions_angstrom": [[6.418, 4.76, 16.514], [10.06, 7.42, 6.356], [2.42, 7.739, 7.494], [3.6, 8.063, 9.783], [8.308, 6.88, 15.597], [0.752, 3.403, 9.615], [9.087, 4.642, 10.366], [6.4, 3.985, 6.902], [5.533, 9.919, 10.509], [0.187, 4.932, 15.36], [8.711, 1.103, 12.099], [7.18, 6.887, 6.05], [9.618, 8.591, 7.408], [3.951, 0.162, 12.455], [2.889, 2.609, 8.419], [2.128, 0.882, 10.645], [9.862, 3.162, 10.373], [7.828, 3.877, 9.58], [6.654, 5.325, 5.96], [10.016, 7.725, 11.593], [2.307, 5.9, 5.699], [6.117, 7.909, 5.319], [5.25, 4.613, 11.065], [0.992, 3.598, 6.893], [4.126, 4.041, 10.06], [8.722, 7.001, 5.49], [0.61, 9.442, 9.841], [6.251, 1.048, 8.466], [8.091, 9.01, 7.773], [4.955, 4.358, 12.608], [3.432, 8.661, 8.345], [1.358, 5.711, 16.186], [8.586, 7.217, 17.147], [0.709, 1.144, 8.34], [6.616, 3.868, 10.605], [4.889, 4.062, 7.472], [0.18, 9.154, 11.413], [2.571, 5.163, 8.173], [4.986, 8.916, 5.944], [1.874, 1.398, 13.309], [1.569, 0.133, 9.306], [9.532, 6.011, 14.956], [0.806, 8.001, 5.452], [0.138, 6.085, 7.117], [6.625, 2.439, 6.321], [9.598, 10.276, 11.905], [7.466, 1.016, 11.024], [6.98, 5.896, 15.488], [8.189, 8.42, 15.022], [8.73, 2.514, 9.369], [3.956, 7.093, 10.998], [2.778, 10.134, 8.337], [2.349, 0.374, 12.197], [1.266, 2.675, 8.228], [3.678, 4.028, 8.539], [6.469, 0.862, 6.842], [5.318, 6.213, 10.73], [5.076, 9.574, 12.042], [8.182, 1.256, 13.605], [7.447, 4.266, 8.102], [7.717, 10.283, 6.785], [4.834, 8.659, 7.55], [3.55, 8.438, 5.258], [6.777, 0.19, 9.804], [1.484, 5.181, 6.947], [7.299, 7.582, 7.535], [10.128, 3.621, 16.184], [7.824, 9.548, 9.27], [9.744, 2.356, 11.751], [5.354, 0.035, 5.917], [4.382, 8.106, 12.192], [2.321, 7.546, 5.88], [10.724, 7.346, 20.487], [8.129, 3.609, 20.837], [4.028, 3.744, 24.397], [6.473, 7.238, 24.444], [8.347, 9.213, 18.792], [6.793, 5.486, 22.632], [7.91, 0.238, 22.912], [5.549, 1.864, 18.443], [4.072, 5.483, 22.436], [8.154, 0.272, 20.774], [2.92, 7.142, 20.745], [9.327, 8.986, 22.436], [7.91, 3.738, 22.918], [9.281, 7.239, 24.393], [4.027, 0.239, 24.388], [2.661, 7.236, 22.914], [6.468, 0.234, 24.437], [9.129, 2.134, 17.044], [5.786, 9.082, 18.657], [8.184, 2.019, 18.885], [9.634, 9.035, 20.34], [5.39, 3.82, 20.28], [9.274, 0.24, 24.389], [10.722, 0.265, 20.359], [4.386, 8.962, 20.223], [10.575, 5.486, 24.021], [8.233, 7.308, 20.756], [2.661, 3.738, 22.918], [5.326, 8.984, 24.016], [6.792, 1.988, 22.63], [1.547, 8.987, 22.634], [7.025, 3.764, 19.117], [2.769, 0.552, 16.619], [6.472, 3.733, 24.448], [7.457, 3.565, 16.931], [9.32, 1.992, 22.436], [5.324, 5.485, 24.024], [2.658, 0.238, 22.917], [4.071, 1.994, 22.438], [9.658, 5.556, 20.384], [7.913, 7.236, 22.918], [4.274, 1.94, 20.304], [1.542, 5.486, 22.627], [5.301, 1.153, 15.363], [10.709, 3.659, 20.681], [8.258, 5.325, 19.034], [1.541, 3.707, 19.18], [9.279, 3.744, 24.394], [4.074, 8.984, 22.432], [1.541, 1.987, 22.627], [2.973, 0.306, 20.688], [3.116, 5.347, 18.537], [2.866, 3.778, 20.771], [0.4, 8.992, 18.331], [4.186, 1.95, 16.791], [5.421, 7.083, 20.246], [10.574, 8.986, 24.023], [4.212, 5.536, 20.35], [1.223, 7.234, 24.444], [1.217, 0.238, 24.446], [5.323, 1.987, 24.023], [3.054, 8.943, 18.779], [1.222, 3.734, 24.444], [10.711, 2.212, 18.514], [4.03, 7.237, 24.386], [3.288, 5.263, 16.507], [10.572, 1.987, 24.021], [9.583, 1.943, 20.407], [10.292, 0.772, 16.164], [6.898, 0.214, 19.012], [6.797, 8.985, 22.624], [9.32, 5.488, 22.436], [1.632, 7.273, 18.922], [7.787, 0.421, 16.874], [2.694, 6.198, 11.286], [0.572, 6.186, 10.351], [0.823, 4.067, 14.147], [3.441, 9.002, 16.132], [2.694, 3.25, 16.228], [7.125, 7.26, 18.868], [6.003, 5.399, 17.976], [9.346, 9.316, 16.874], [1.78, 0.206, 18.721], [6.311, 9.526, 13.054], [5.021, 4.073, 16.044], [1.897, 5.061, 12.745], [4.436, 6.101, 13.86], [6.998, 0.018, 14.781], [2.989, 2.178, 18.732], [1.548, 9.445, 12.282], [3.939, 6.943, 15.811], [1.257, 2.07, 15.134], [0.53, 5.38, 18.857], [5.485, 0.294, 20.501], [4.969, 2.512, 13.678], [8.009, 8.126, 12.4]]}, "run_times": ["melt and quench of 2 cells with the learned potential PET-MAD, 64 runs (168 atoms): 2,308 to 5,326 s each on 4 vCPUs (AMD EPYC, Intel Xeon).", "r²SCAN relaxation, 125 runs (168 atoms): 147 to 1,434 s each on 16 vCPUs (AMD EPYC, Intel Xeon).", "HSE06 single point, 4 runs (168 atoms): 546 to 1,213 s each on 16 vCPUs (AMD EPYC, Intel Xeon)."]}